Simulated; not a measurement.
{"material": "amorphous As₂₂Ge₁₂Te₆₆", "family": "selector and phase-change alloys", "design": {"base": "Te", "second": "Ge", "second_percent": 12, "third": "As", "third_percent": 22, "fourth": null, "fourth_percent": 0}, "nominal_atomic_percent": {"As": 22.0, "Ge": 12.0, "Te": 66.0}, "method": "One cell of this glass, which learned potentials quenched from the melt and DFT then relaxed. One cell's values scatter about the glass's. The melts were cooled under a load, which was chosen to bring six trial glasses near their measured densities. So fast a quench leaves more disorder than a real glass has, and the composition may really crystallise or unmix. VASP then calculated the cells in r²SCAN+rVV10 at one k-point, without spin. A cell counts as relaxed if no force is over 0.15 eV/Å. A learned potential proposes how the ions follow a strain or a field, and directions in which it slides are pinned. That can leave one cell's modulus a fifth too high. The moduli are Voigt's averages, an upper bound. Neighbours are counted within 0.4 Å of the sum of their covalent radii but not across four-membered rings, and their means are over the atoms. The mean bond length averages each kind of bond's median. The formation energy is from the elements' crystals and molecules, whose runs had their own cutoff and k-meshes, with no correction. The electrons' responses are plain r²SCAN's. The spectrum is of independent electrons on a finer mesh, with the empty bands raised by HSE06's shift. Tauc's line is fitted where α is 100,000 to 400,000 per cm. The index is at 1550 nm, from that spectrum alone. The index leaves out the defects' absorption, below the Tauc gap or under 0.25 eV in r²SCAN. A nearly gapless cell's index can be a fifth from the others'.", "check_against_measurements": {"summary": "Against measurements on chalcogenide films and glasses, this method's mean error, and its root-mean-square error in a change, were: density 3% low and 4% (32 cases, and 1 with no value); Young's modulus 14% low and 20% (32 cases); index 7% high and 11% (18 cases); dielectric constant κ 4% high and 24% (8 cases, and 2 with no value); Tauc gap 22% low and 29% (27 cases). Over amorphous materials of all sorts, they were 1% high and 2% for 50 bond lengths, and 1% high and 13% for 53 coordination numbers. Between like materials the Tauc gap did no better than predicting no change. There were too few cases to judge dielectric constant κ. No formation energy or thermal conductivity was compared.", "properties": {"density": {"bar": "met", "least_change_taken_as_resolved": "10%"}, "Young's modulus": {"bar": "missed, with an error in a change of 20%, against a bar of 13% and 44% for predicting no change", "least_change_taken_as_resolved": "22%"}, "refractive index": {"bar": "missed, with an error in a change of 11%, against a bar of 3.5% and 22% for predicting no change", "least_change_taken_as_resolved": "13%"}, "mean bond length": {"bar": "missed, with an error in a change of 2.7% among films, against a bar of 2% and 22% for predicting no change", "least_change_taken_as_resolved": "4%"}, "mean coordination number": {"bar": "missed, with an error in a change of 13% (15% among films), against a bar of 10% and 69% for predicting no change", "least_change_taken_as_resolved": "17%"}}, "failed": {"Tauc gap, between like materials": "an error in a change of 29%, against a bar of 9% and 24% for predicting no change"}}, "doubts": ["Its gap in r²SCAN is under 0.25 eV on the spectrum's finer mesh, and defect levels often inflate such a cell's ε∞, which here is 15.6."], "atoms_in_the_cell": {"As": 22, "Ge": 12, "Te": 66}, "density_g_per_cm3": 5.321, "youngs_modulus_gpa": 19.756, "mean_coordination": 2.52, "mean_bond_length_angstrom": 2.652, "formation_energy_ev_per_atom": 0.083, "refractive_index": 3.967, "tauc_gap_ev": 0.785, "bulk_modulus_gpa": 15.041, "shear_modulus_gpa": 7.711, "electronic_dielectric_constant": 15.626, "hse06_gap_between_levels_at_gamma_ev": 0.625, "failures": [], "structure_from_the_learned_potential": {"cubic_cell_side_angstrom": 14.917, "positions_angstrom": {"As": [[10.46, 4.606, 11.129], [13.153, 5.005, 3.981], [5.236, 9.69, 6.854], [14.664, 11.636, 4.36], [12.395, 6.863, 5.403], [13.573, 3.02, 5.422], [3.809, 4.364, 7.922], [3.581, 4.564, 0.949], [2.678, 11.457, 10.864], [9.099, 7.715, 9.684], [11.392, 12.002, 1.592], [8.187, 11.037, 0.307], [4.181, 6.587, 3.705], [1.352, 5.227, 1.849], [12.861, 13.719, 2.714], [6.531, 7.661, 7.333], [0.208, 4.912, 14.612], [12.526, 2.69, 14.314], [13.358, 10.849, 0.618], [12.391, 10.706, 4.873], [9.867, 5.507, 8.897], [4.062, 9.021, 4.129]], "Ge": [[6.898, 0.954, 0.534], [3.932, 9.424, 10.192], [2.468, 6.596, 12.487], [6.167, 9.772, 3.069], [6.466, 0.115, 4.194], [10.701, 11.439, 12.765], [2.895, 2.414, 4.316], [2.899, 0.361, 7.57], [5.57, 13.73, 10.396], [0.361, 9.413, 3.485], [0.258, 9.195, 7.496], [11.613, 1.61, 4.956]], "Te": [[12.797, 3.535, 7.867], [8.208, 3.274, 0.595], [3.214, 14.513, 13.896], [12.229, 9.498, 13.56], [7.196, 11.524, 4.668], [6.079, 5.857, 5.402], [12.375, 14.566, 6.508], [5.321, 6.496, 1.314], [5.617, 10.636, 0.681], [7.563, 4.259, 8.73], [2.001, 4.14, 6.012], [10.725, 4.674, 3.081], [13.096, 6.292, 7.865], [1.212, 11.52, 6.497], [0.23, 9.439, 10.432], [8.267, 10.565, 12.646], [14.459, 13.928, 12.204], [4.581, 8.095, 12.372], [14.445, 14.574, 0.768], [12.566, 5.155, 0.274], [2.187, 3.718, 9.904], [10.743, 12.732, 5.273], [2.545, 9.38, 2.034], [5.518, 1.148, 11.584], [4.328, 1.225, 0.968], [3.273, 4.215, 13.251], [4.772, 13.067, 4.541], [5.971, 5.87, 10.405], [8.009, 0.174, 6.346], [7.391, 14.735, 13.173], [4.948, 11.922, 12.202], [12.637, 6.022, 11.357], [7.947, 14.221, 2.194], [0.028, 13.24, 9.425], [1.263, 6.388, 10.182], [0.727, 7.469, 14.2], [9.122, 0.781, 9.57], [1.262, 10.527, 12.847], [9.159, 2.512, 5.434], [9.066, 8.595, 7.136], [13.299, 8.606, 2.003], [6.83, 4.814, 12.858], [9.859, 5.969, 5.502], [13.403, 2.998, 11.798], [3.329, 8.133, 7.975], [11.509, 0.022, 10.97], [11.456, 8.566, 10.455], [6.241, 10.261, 9.275], [5.489, 2.564, 3.679], [11.56, 1.051, 2.397], [1.129, 2.633, 2.402], [9.326, 8.695, 0.859], [10.857, 13.464, 14.391], [9.252, 6.137, 12.885], [9.987, 2.084, 13.711], [2.257, 14.894, 5.011], [0.634, 7.607, 5.287], [12.539, 9.948, 7.352], [4.912, 1.989, 7.824], [4.166, 13.11, 8.255], [0.58, 0.896, 8.673], [1.819, 12.982, 0.859], [0.808, 1.421, 12.601], [8.043, 13.178, 9.656], [11.507, 12.2, 10.412], [8.041, 7.953, 3.204]]}}, "structure_relaxed_by_dft": {"cubic_cell_side_angstrom": 15.059, "positions_angstrom": {"As": [[10.75, 4.725, 11.332], [13.243, 5.331, 3.985], [5.231, 9.57, 7.048], [14.737, 11.772, 4.462], [12.78, 7.076, 5.698], [13.652, 3.219, 5.27], [4.098, 4.339, 8.012], [3.556, 4.638, 1.121], [2.648, 11.524, 11.111], [9.184, 7.836, 9.826], [11.547, 12.132, 1.588], [8.289, 10.973, 0.286], [4.206, 6.791, 3.749], [1.268, 5.203, 2.058], [13.098, 13.841, 2.664], [6.507, 7.49, 7.374], [0.157, 4.906, 14.944], [12.684, 2.661, 14.33], [13.496, 10.941, 0.587], [12.42, 10.911, 4.911], [10.027, 5.606, 9.089], [4.121, 9.213, 4.201]], "Ge": [[6.991, 0.932, 0.485], [3.805, 9.427, 10.353], [2.469, 6.547, 12.734], [6.247, 9.975, 3.122], [6.564, 0.075, 4.153], [10.837, 11.546, 12.866], [2.958, 2.366, 4.419], [2.87, 0.405, 7.73], [5.546, 13.824, 10.46], [0.302, 9.563, 3.549], [0.026, 9.306, 7.675], [11.805, 1.694, 4.652]], "Te": [[12.525, 3.57, 7.62], [8.457, 3.184, 0.562], [3.347, 14.674, 14.009], [12.372, 9.613, 13.684], [7.325, 11.646, 4.794], [6.141, 5.89, 5.342], [12.478, 14.907, 6.36], [5.162, 6.702, 1.293], [5.679, 10.879, 0.753], [7.767, 4.307, 8.885], [2.162, 4.103, 6.183], [10.72, 5.282, 3.265], [13.804, 5.975, 7.877], [1.051, 11.565, 6.64], [0.215, 9.364, 10.61], [8.333, 10.763, 12.728], [14.533, 14.178, 12.299], [4.57, 8.068, 12.495], [14.685, 14.623, 0.711], [12.586, 5.081, 0.302], [2.636, 3.655, 10.103], [10.807, 12.99, 5.302], [2.532, 9.584, 2.157], [5.63, 1.148, 11.576], [4.417, 1.357, 0.858], [3.352, 4.201, 13.562], [4.932, 13.212, 4.839], [6.134, 5.939, 10.53], [8.243, 0.367, 6.166], [7.451, 14.869, 13.249], [4.964, 12.021, 12.308], [12.77, 6.347, 11.581], [7.976, 14.248, 2.129], [15.009, 13.578, 9.535], [1.357, 6.128, 10.398], [0.69, 7.439, 14.417], [9.134, 0.635, 9.525], [1.155, 10.558, 13.03], [9.344, 2.645, 5.005], [9.068, 8.505, 7.172], [13.408, 8.726, 2.028], [6.919, 4.854, 12.995], [10.107, 5.967, 6.018], [13.713, 3.161, 11.914], [3.315, 8.062, 8.134], [11.419, 15.037, 11.089], [11.638, 8.659, 10.346], [6.154, 10.317, 9.467], [5.553, 2.519, 3.79], [11.662, 0.92, 2.177], [1.155, 2.586, 2.522], [8.853, 8.428, 0.526], [10.943, 13.564, 14.523], [9.344, 6.189, 12.982], [10.144, 2.09, 13.685], [2.345, 14.996, 5.146], [0.531, 7.751, 5.389], [12.531, 10.138, 7.381], [5.032, 1.873, 7.947], [3.904, 13.194, 8.503], [0.43, 1.01, 8.588], [1.988, 13.098, 0.816], [0.82, 1.469, 12.729], [7.908, 13.253, 9.392], [11.681, 12.361, 10.517], [8.255, 8.255, 3.189]]}}, "run_times": ["melt and quench on a learned NEP in LAMMPS, and an anneal on PET-MAD-S 1.6, 6 runs (100 atoms): 917 to 946 s each on 4 vCPUs (AMD EPYC).", "r²SCAN+rVV10 relaxation in VASP, 6 runs (100 atoms): 1,250 to 2,524 s each on 16 vCPUs (AMD EPYC, Intel Xeon).", "r²SCAN response to a field in VASP, with no result, 3 runs: 172 to 4,742 s each on 16 vCPUs (AMD EPYC, Intel Xeon).", "r²SCAN+rVV10 elastic constants in VASP, 6 runs (100 atoms): 764 to 1,719 s each on 16 vCPUs (AMD EPYC, Intel Xeon).", "HSE06 levels in VASP, 4 runs (100 atoms): 144 to 234 s each on 16 vCPUs (AMD EPYC).", "r²SCAN optical spectrum in VASP, 4 runs (100 atoms): 522 to 1,032 s each on 16 vCPUs (AMD EPYC, Intel Xeon).", "r²SCAN response to a field in VASP (100 atoms): 4,067 s on 16 vCPUs (Intel Xeon).", "r²SCAN+rVV10 force constants in VASP (100 atoms): 803 s on 16 vCPUs (AMD EPYC)."]}